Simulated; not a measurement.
{"formula": "MgMn3CrO8", "space_group": "Cm", "property": "dielectric response", "method": {"name": "r²SCAN+U (U = 1.7 eV on Mn and 1 eV on Cr) finite displacements for the vibrations and the Born charges, by forces and Berry phases, and HSE06 perturbation theory for the electronic permittivity, at 0 K, in its magnetic order", "program": "dft", "known_error": "In our tests of this method on magnetic insulators in which HSE06 gave a value, most of them with a U, the electronic permittivity was typically 5% from the measured one (12 crystals, whose mean errors reached 10%), and the static one typically 7% (15, many measured at room temperature, whose mean errors reached 21%)."}, "notes": ["Perturbation theory here doesn't take r²SCAN with spin, so the electronic permittivity is HSE06's, on the same structure.", "The indices and the reflectance, at normal incidence, hold well below the gap and above the vibrations, and the polarisability is by Clausius and Mossotti's relation. A single permittivity is a mean over directions, and the single index and the reflectance follow from the mean electronic permittivity. The principal indices are listed lowest first, and the birefringence is their spread.", "Tensors have x along a and y in the plane of a and b, and a Born tensor is that of the atom at its site's listed position, with a row for each direction of the field. An element's sites are numbered in the structure's order.", "The listed frequencies are harmonic, at Γ and transverse, with each degenerate set given once. Stability away from Γ wasn't calculated.", "The static permittivity is for a cell that keeps its shape, so it leaves out any part from a piezoelectric strain.", "The remaining notes are on the crystal's structure and ground state.", "In our tests on oxides, the gap in r²SCAN with a U missed measured ones by 0.5 eV on average, and was about as often too wide as too narrow.", "r²SCAN+U can choose the wrong magnetic order, or give one to a crystal that really has none."], "caution": "Some of these results are doubtful; see the notes after them.", "structure": {"cell": {"a": 10.148, "b": 5.749, "c": 5.814, "beta": 123.03}, "sites": [["Mg", "2a", 0, 0, 0], ["Mn", "2a", 0.3842, 0, 0.1288], ["Mn", "4b", 0.1314, 0.2557, 0.6225], ["Cr", "2a", 0.3836, 0, 0.6217], ["O", "2a", 0.1268, 0, 0.838], ["O", "2a", 0.1464, 0, 0.4118], ["O", "2a", 0.6156, 0, 0.8245], ["O", "2a", 0.6452, 0, 0.4271], ["O", "4b", 0.3618, 0.2271, 0.8609], ["O", "4b", 0.4125, 0.2239, 0.3963]], "relaxed_in": "r²SCAN+U (U = 1.7 eV on Mn and 1 eV on Cr)", "starting_structure": "a calculated one from the Materials Project"}, "values": {"static_permittivity": 10.8, "electronic_permittivity": 4.83, "ionic_permittivity": 5.99, "refractive_index": 2.2, "principal_refractive_indices": [2.073, 2.167, 2.342], "birefringence": 0.268, "reflectance_below_the_gap": 0.14, "electronic_polarisability_Å3_per_formula_unit": 19.0, "static_permittivity_tensor": [[9.55, 0, 0.83], [0, 13.4, 0], [0.83, 0, 9.48]], "electronic_permittivity_tensor": [[4.51, 0, 0.2], [0, 5.48, 0], [0.2, 0, 4.48]], "born_charges_e": [{"site": "Mg", "mean": 2.18, "tensor": [[2.18, 0, -0.07], [0, 2.04, 0], [-0.19, 0, 2.34]]}, {"site": "Mn1", "mean": 3.15, "tensor": [[1.57, 0, 0.32], [0, 2.4, 0], [-0.26, 0, 5.5]]}, {"site": "Mn2", "mean": 3.7, "tensor": [[3.16, -0.9, 0.62], [-1.12, 5.63, -0.99], [0.92, -0.47, 2.32]]}, {"site": "Cr", "mean": 2.94, "tensor": [[4.79, 0, -1.13], [0, 1.96, 0], [-1.08, 0, 2.07]]}, {"site": "O1", "mean": -2.28, "tensor": [[-1.48, 0, -0.03], [0, -3.42, 0], [0.23, 0, -1.95]]}, {"site": "O2", "mean": -2.22, "tensor": [[-2.25, 0, 0.07], [0, -2.94, 0], [0.08, 0, -1.46]]}, {"site": "O3", "mean": -1.69, "tensor": [[-1.83, 0, 0.06], [0, -2.44, 0], [0.08, 0, -0.79]]}, {"site": "O4", "mean": -1.77, "tensor": [[-0.91, 0, 0.01], [0, -2.9, 0], [-0.06, 0, -1.5]]}, {"site": "O5", "mean": -2.16, "tensor": [[-2.35, 0.44, -0.15], [0.42, -1.73, 0.4], [-0.22, 0.37, -2.39]]}, {"site": "O6", "mean": -1.7, "tensor": [[-1.84, -0.54, -0.09], [-0.49, -1.25, -0.4], [-0.1, -0.36, -2.03]]}], "infrared_active_frequencies_cm-1": [159, 187, 196, 246, 271, 272, 277, 305, 329, 345, 369, 387, 391, 409, 412, 434, 442, 452, 459, 467, 485, 485, 494, 505, 522, 527, 533, 546, 587, 596, 600, 617, 632, 634, 636, 672], "permittivity_that_each_adds": [0.03, 0.0, 0.0, 0.07, 0.01, 0.01, 0.1, 0.02, 0.05, 0.46, 0.06, 0.32, 0.02, 0.07, 0.79, 0.62, 0.87, 0.02, 1.15, 0.07, 0.01, 0.26, 0.2, 0.31, 0.0, 0.02, 0.0, 0.09, 0.0, 0.01, 0.01, 0.07, 0.04, 0.1, 0.11, 0.01], "other_optical_frequencies_cm-1": [], "highest_polar_longitudinal_frequency_cm-1": 717}, "ground_state": {"method": "r²SCAN+U", "program": "dft", "energy_above_hull_meV_per_atom": 47, "magnetic_order": "antiferromagnetic"}, "notes_on_the_results": {"notes": ["Of the 5.99 that the ions add to the mean permittivity, 1.15 comes from the vibration at 459 cm⁻¹ (kinetic energy 77% O and 16% Cr), 0.87 from that at 442 cm⁻¹ (88% O and 12% Mn) and 0.79 from that at 412 cm⁻¹ (84% O and 13% Mn). The lowest vibration that adds 0.1 or more is at 345 cm⁻¹ (32% Mn, 24% Mg, 22% O and 22% Cr), and adds 0.46. The polar vibrations' mean frequency, weighted by what each adds and taken over inverse squares, is 424 cm⁻¹.", "The lowest optical vibration's kinetic energy is 70% Mn, 18% Cr and 12% O, and the highest one's 96% O.", "Where the gap without exact exchange is narrow or closed, as it is here, HSE06's electronic permittivity can be far off.", "For comparison, the crystal was relaxed again and calculated wholly in PBEsol, with a U of 2.8 eV on Cr and 3.9 eV on Mn. Its volume there is 0.5% larger. Its gap on the k-mesh is then 0.71 eV. That gives a mean electronic permittivity of 5.78 and a static one of 11.2, with the lowest vibration at 154 cm⁻¹. That relaxation, and any run in PBEsol with phonons or Berry phases, count in this record's times, but not in its values.", "The remaining notes are on the crystal's structure and ground state.", "Learned potentials relaxed some other structures of this formula and put them higher, and DFT didn't calculate them, so one may still be lower."]}, "run_times": {"this_property": ["r²SCAN+U finite-difference Γ-point phonons with their ground state (26 atoms, 81 k-points, spin-polarised): 27 min on 16 vCPUs (Intel Xeon).", "r²SCAN+U single point with Berry-phase polarisation, 47 runs (26 atoms, 7×7×7 k-mesh, spin-polarised): 42 s to 8.4 min each on 16 vCPUs, summing to 2.3 h.", "HSE06 single point (26 atoms, 30 k-points, spin-polarised): 10 min on 16 vCPUs (Intel Xeon).", "HSE06 DFPT permittivity and Born charges with their ground state (26 atoms, 30 k-points, further k-points of its own for the field's response, spin-polarised): 13 min on 32 vCPUs (Intel Xeon).", "PBEsol+U single point, 2 runs (26 atoms, 32 k-points, spin-polarised): 13 to 15 s each on 4 vCPUs (Intel Xeon).", "PBEsol+U single point, 2 runs (26 atoms, spin-polarised): 53 s (192 k-points) and 63 s (160 k-points) on 16 vCPUs (Intel Xeon).", "PBEsol+U search for the lowest filling of the orbitals (26 atoms, 15 k-points, spin-polarised, light settings): 11 s on 4 vCPUs (Intel Xeon).", "PBEsol+U relaxation (26 atoms, 64 k-points, spin-polarised, 8 steps): 32 s on 16 vCPUs (Intel Xeon).", "PBEsol+U single point with band energies, 2 runs (26 atoms, 160 k-points, spin-polarised): 74 s (bands at 18 k-points) and 75 s (bands at 131 k-points) on 16 vCPUs (Intel Xeon).", "PBEsol+U DFPT Γ-point phonons, permittivity and Born charges with their ground state (26 atoms, 81 k-points, further k-points of its own for the field's response, spin-polarised): 4.7 min on 16 vCPUs (AMD EPYC).", "Together these used 57 vCPU-hours."]}}